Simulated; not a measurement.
{"material": "amorphous Zn₀.₈Ba₀.₂O₁ on 4H-SiC", "family": "amorphous insulators on GaN and silicon carbide", "design": {"channel": "4H-SiC", "host": "Zn", "guest": "Ba", "share": 0.2, "nitrogen": 0}, "what": "band alignment of amorphous Zn₀.₈Ba₀.₂O₁ on 4H-SiC(0001)", "method": "The line-up is the mean of 10 stacks in r²SCAN, and the insulator's edges are the median of 6 vibrating cells in dielectric-dependent PBE0. All were quenched with the learned potential PET-MAD. The channel's edges are HSE06's, with spin–orbit coupling. The code is our DFT code, but for the channel's lattice and spin–orbit shift and the permittivity, which are VASP's. The interfaces are abrupt, with no interlayer. A stack has a gap if r²SCAN gives it over 0.3 eV at its one k-point. The others are averaged in, and the barriers are unsound if they are the majority. The optical permittivity is from r²SCAN in VASP.", "check_against_measurements": {"summary": "Barriers for holes were compared with 18 photoemission values from three groups, mostly of simple oxides on GaN. A change of insulator within one group's values was 0.63 eV off, against 1.03 eV for predicting no change, but among the metal oxides alone it was hardly better than predicting no change. Barriers for electrons failed the same check (1.6 eV off, no better than no change), and oxynitrides, the interface's own dipole and the other properties are unchecked.", "properties": {"barrier for holes": {"bar": "missed, with an error in a change of 0.63 eV, where 0.5 was allowed and predicting no change gives 1.03", "least_change_taken_as_resolved": "0.65 eV"}}, "failed": {"barrier for electrons": "an error in a change of 1.63 eV, against a bar of 0.50 and 1.60 for predicting no change"}}, "known_limit": "Against 12 measured cases on GaN and SiC, ten of this method's conduction edges were within about 0.8 eV, as often high as low. MgO's was about 3 eV too low, and that of an oxide of Al and Ti 1.5 eV too high. So a change in the barrier for electrons between insulators was no better than predicting none.", "caveats": ["By our own rule, a cell is partly crystallised if its cations' strongest Bragg peak is over half a perfect crystal's. Glassy ones have 0.15 to 0.4 of it, and some lie between.", "The hybrid's gaps of these glasses can miss those of real films by about 2 eV either way. Silica's is 9.9 eV against a measured 8.9 (Afanas'ev and Stesmans, 2000), and MgO's barriers on GaN are 2.3 eV for holes and 0.1 for electrons, against a measured 1.2 and 2.8 (Supardan and colleagues, 2019)."], "percent_of_stacks_with_a_gap": 80.0, "channel_gap_ev": 3.137, "values": {"electron_barrier_ev": -1.537, "hole_barrier_ev": 1.981, "insulator_gap_ev": 3.582, "density_g_cm3": 5.286, "optical_permittivity": 3.859}, "standard_errors_of_sampling": {"electron_barrier_ev": 0.152, "hole_barrier_ev": 0.153, "insulator_gap_ev": 0.051, "density_g_cm3": 0.048, "optical_permittivity": 0.04}, "partly_crystallised_but_counted_with_the_rest": {"stacks": "0 of 10", "cells_of_the_glass": "0 of 6"}, "definitions": "The barrier for holes is the channel's valence edge less the insulator's, and that for electrons is the insulator's conduction edge less the channel's. By our own rule, the glass's valence edge passes over one filled level for every 20 anions, which in oxides usually puts it 0.2 to 0.7 eV under the highest, and with nitrogen can put it further. Its conduction edge passes over up to as many empty levels that are spread over fewer than ten atoms.", "run_times": ["r²SCAN and HSE06 on the channel's crystal in our DFT code (8 atoms): 8 s on 16 vCPUs (Intel Xeon).", "melt, quench and vibrations of the glass with PET-MAD, 6 runs (130 atoms): 1,523 to 2,144 s each on 4 vCPUs (AMD EPYC, Intel Xeon).", "r²SCAN relaxation of the glass in our DFT code, 6 runs (130 atoms): 283 to 1,526 s each on 16 vCPUs (Intel Xeon).", "levels of the glass in our DFT code, once with HSE06 and twice with dielectric-dependent PBE0, 6 runs (130 atoms): 725 to 3,055 s each on 16 vCPUs (Intel Xeon).", "melt and quench of the insulator on the channel with PET-MAD, 10 runs (300 atoms): 898 to 1,646 s each on 16 vCPUs (AMD EPYC, Intel Xeon).", "r²SCAN relaxation of the stack in our DFT code, 10 runs (396 atoms): 366 to 791 s each on 16 vCPUs (AMD EPYC, Intel Xeon)."]}